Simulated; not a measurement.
{"fragment": "Al(CH3CH(CH2)CH3)2(EtCp)", "formula": "AlC15H27", "abbreviations": {"CH3CH(CH2)CH3": "isobutyl, C4H9", "EtCp": "ethylcyclopentadienyl, C7H9"}, "face": "IrAl(110)", "about": "Part of a network of reactions for the thermal atomic layer deposition of IrAl on itself. The slab was cut from the crystal at rev-vdW-DF2's lattice (a = 3.006 Å), and is 6.5 Å thick, with its lowest 50% of atoms held and Al and Ir outermost. In rev-vdW-DF2 it had the lowest surface energy, by only 1 to 3%, of 8 endings of 5 low-index faces that aren't polar, each in its smallest cell, at chemical potentials midway between those of the film's equilibria with its two neighbouring solids. In rev-vdW-DF2's tests of this slab with Cl, CO and an adatom, a finer k-mesh than the energies' moved an energy of adsorption by up to 0.04 eV (2.2%), a wider cell (where the site was the same) by 0.02 eV (1.0%), and more held layers by 0.08 eV (4.1%), where the percentages are of those energies' mean size.", "method": "Plane-wave PAW DFT. rev-vdW-DF2 made the structures and vibrations, from starts that learned potentials proposed, and r²SCAN+rVV10, optB88-vdW and RPBE are single points on those structures. optB88-vdW is close kin to rev-vdW-DF2, so their agreement shows little, and RPBE has no dispersion, so it binds large fragments too weakly. A star marks what is adsorbed. Each fragment is alone in its cell on a clean face, where a film that grows is crowded and rough. Energies are electronic, with no zero-point energy unless they say so. The slab is Al56Ir56, with its lowest 56 atoms held, in a cell of 1.79 nm² by 27.5 Å, with a dipole correction. Its k-mesh is 2×2 shifted for structures and 2×2 shifted for energies, which are extrapolated from a Gaussian smearing of 0.2 eV. Each energy had a search for lower electronic states. rev-vdW-DF2's also tested for a magnet, and the other methods have spin only where it found one. Free molecules and solids were relaxed in rev-vdW-DF2 too, in cells and meshes of their own, and each method has one cutoff for them and the slab. Atoms count as bonded within 1.22 times the sum of their covalent radii plus 0.1 Å, and hollows of different stacking aren't told apart. Wavenumbers are with the slab held still, so by the reduced mass the stretch of a bond to one of its atoms is too low, by up to about half where that atom is much the lighter.", "search": "The learned potential PET-MAD relaxed 112 starts, which were made by docking it at random sites. It then tried 96 changes to the lowest. Another learned potential relaxed 144 more starts. DFT relaxed 4 of the proposed structures. Its state came from none of those searches' starts, but from a second search or a saddle's descent.", "known_errors": ["Against 9 binding energies of H, O and small molecules on Ru, Rh and Ir, derived from measurements, the mean absolute error was 0.33 eV (29% of the mean size) in rev-vdW-DF2, 0.49 (43%) in r²SCAN+rVV10, 0.33 (29%) in optB88-vdW and 0.29 (25%) in RPBE. In rev-vdW-DF2, all of them were too strong. RPBE's error is mostly that of NH₃ and two alkanes, which it binds too weakly or not at all. In rev-vdW-DF2, 7 differences between them of over 0.2 eV (0.61 on average) were 25% off, and 100% had the right sign. So rev-vdW-DF2 missed our pass mark (0.2 eV and 25%, with differences under 50% off and 85% right in sign). Trends between faces are barely tested. No measured case had a halogen, a precursor or a large ligand, or was on Mo or a compound.", "In all 26 whole reactions that were checked against tabulated enthalpies (of metal halides, carbonyls and RuO₄), all four methods put the way from the gaseous precursor to the film too far uphill, by a mean 1.6 to 1.9 eV a molecule (47% to 57% of the mean size). Their spread doesn't show this error, and how it's shared among the steps is unknown.", "A random 75 early fragments were searched again, about three times as hard and from another seed. In rev-vdW-DF2 that found a state over 0.1 eV lower (3% of a mean formation energy) in 6 of them, by at most 0.8 eV. The larger ones among them had had about 50 to 65 starts on PET-MAD, where later ones have 112."], "first_starts_that_became_something_else_on_PET-MAD": {"Al(CH3CH(CH2)CH3)2* + (EtCp)*": 11, "Al(CH3CH(CH2)CH3)(EtCp)* + CH3CH(CH2)CH3*": 3, "Al(cyclo[C(CH2CH3)CHCCHCH])(CH3CH(CH2)CH3)2* + H*": 2, "Al(CH3CH(CH2)CH3)2* + cyclo[C(CH2CH3)CHCCHCH]* + H*": 1}, "adsorption_energy_eV": {"reaction": "Al(CH3CH(CH2)CH3)2(EtCp)(g) → Al(CH3CH(CH2)CH3)2(EtCp)*", "rev-vdW-DF2": -3.36, "r²SCAN+rVV10": -3.97, "optB88-vdW": -3.11, "RPBE": -0.51, "range": "3.46 eV, 126% of their mean size (0.86 eV without RPBE)", "signs": "agree"}, "formation_energy_eV": {"reaction": "Al(solid) + 15 CH4(g) → Al(CH3CH(CH2)CH3)2(EtCp)* + 16.5 H2(g)", "rev-vdW-DF2": 8.68, "r²SCAN+rVV10": 9.58, "optB88-vdW": 8.71, "RPBE": 13.97, "range": "5.29 eV, 52% of their mean size (0.90 eV without RPBE)", "signs": "agree"}, "desorption": {"about": "Whole, by detailed balance with an ideal gas, assuming that every collision sticks with no barrier, on 15 sites a nm². It may react sooner. The adsorbate's atoms vibrate harmonically on a rigid slab, with imaginary modes and those under 50 cm⁻¹ raised to that, which understates the entropy of what is loosely bound.", "°C": [200, 300, 400], "rev-vdW-DF2_zero_point_change_on_adsorbing_eV": -0.06, "free_energy_of_adsorption_at_10_Pa_eV": {"rev-vdW-DF2": [-1.68, -1.32, -0.96], "r²SCAN+rVV10": [-2.29, -1.92, -1.56], "optB88-vdW": [-1.43, -1.07, -0.71]}, "log10_rate_constant_per_s": {"rev-vdW-DF2": [-14.2, -7.9, -3.5], "r²SCAN+rVV10": [-20.6, -13.2, -8.1], "optB88-vdW": [-11.5, -5.7, -1.7], "range": [9.1, 7.5, 6.4]}, "unbound_at_this_structure_or_too_weakly_bound_for_a_rate_in": ["RPBE"]}, "in_rev-vdW-DF2": {"bonded": "Al to 1 Al and 2 Ir; C to 1 Ir (×5); C to 1 Al", "bonds_to_the_slab_Å": {"Al1–Ir(s)": [2.44, 2.75], "Al1–Al(s)": [2.6], "C15–Ir(s)": [2.23], "C35–Ir(s)": [2.25], "C36–Al(s)": [2.34], "C38–Ir(s)": [2.21], "C40–Ir(s)": [2.21], "C42–Ir(s)": [2.23]}, "own_bonds_Å": {"Al1–C2": 1.98, "C2–C5": 1.54, "C5–C7": 1.53, "C5–C11": 1.53, "Al1–C15": 2.51, "C15–C18": 1.56, "C18–H19": 1.15, "C18–C20": 1.53, "C18–C24": 1.52, "C28–C32": 1.52, "C32–C35": 1.52, "Al1–C36": 2.19, "C35–C36": 1.53, "C36–C38": 1.52, "C38–C40": 1.45, "C35–C42": 1.45, "C40–C42": 1.5}, "bader_charge_e": 0.05, "bader_charges_e": {"Al1": 2.12, "C2": -0.65, "C5": 0.09, "C7": 0.03, "C11": 0.02, "C15": -0.25, "C18": 0.06, "C20": 0.02, "C24": 0.02, "C28": 0.01, "C32": 0.05, "C35": -0.09, "C36": -0.69, "C38": -0.13, "C40": -0.16, "C42": -0.16}, "work_function_eV": {"clean": 5.18, "with_it": 4.29}, "d_band_centre_of_the_bonded_atoms_when_clean_eV": -1.7, "largest_move_of_a_slab_atom_Å": 0.27, "wavenumbers_cm-1": "42 48 57 79 84 88 98 105 113 121 133 148 159 177 183 200 222 242 246 252 256 259 272 282 316 326 359 370 381 386 394 411 426 454 538 543 588 620 629 656 665 740 759 802 807 820 855 872 878 892 918 920 928 936 936 939 960 965 996 1002 1025 1027 1040 1049 1055 1063 1093 1140 1147 1153 1155 1156 1168 1180 1185 1226 1249 1262 1277 1288 1294 1302 1317 1342 1343 1345 1351 1363 1364 1384 1406 1416 1421 1423 1427 1432 1432 1435 1441 1444 1447 1450 2343 2795 2825 2854 2866 2878 2882 2887 2901 2904 2911 2921 2924 2955 2958 2965 2966 2975 2984 2989 2993 2997 2997 3008 3050 3058 3069", "poses_and_their_eV_above_it_on_the_structures_mesh": [["Al to 1 Al and 2 Ir; C to 1 Ir (×5); C to 1 Al", 0.0], ["Al to 1 Al and 2 Ir; C to 1 Ir (×5); C to 1 Al", 0.08], ["Al to 1 Al and 2 Ir; C to 1 Ir (×5); C to 1 Al", 0.15], ["Al to 1 Al and 1 Ir; C to 1 Ir (×4); C to 1 Al", 0.39]], "structure_Å": "Al1 0.00 0.00 1.90; C2 -0.91 0.25 3.64; H3 -1.24 -0.78 3.89; H4 -0.18 0.53 4.43; C5 -2.12 1.19 3.71; H6 -2.76 0.99 2.83; C7 -2.98 0.92 4.95; H8 -3.86 1.57 4.98; H9 -2.39 1.10 5.87; H10 -3.32 -0.13 4.97; C11 -1.71 2.66 3.65; H12 -2.59 3.32 3.69; H13 -1.17 2.91 2.73; H14 -1.06 2.91 4.51; C15 1.75 1.78 2.20; H16 0.83 2.12 2.71; H17 2.01 0.80 2.66; C18 2.86 2.76 2.65; H19 3.46 3.13 1.75; C20 3.90 2.08 3.54; H21 4.69 2.79 3.84; H22 4.40 1.25 3.02; H23 3.43 1.69 4.46; C24 2.28 4.00 3.31; H25 1.53 4.49 2.67; H26 3.07 4.75 3.52; H27 1.79 3.74 4.26; C28 -0.42 -4.94 3.09; H29 0.47 -5.52 3.41; H30 -1.20 -5.09 3.85; H31 -0.78 -5.38 2.14; C32 -0.11 -3.46 2.94; H33 0.12 -3.05 3.95; H34 -1.03 -2.92 2.63; C35 1.06 -3.04 2.06; C36 1.48 -1.58 2.21; H37 1.36 -1.31 3.29; C38 2.98 -1.59 1.95; H39 3.59 -0.82 2.42; C40 3.46 -2.95 1.91; H41 4.38 -3.27 2.40; C42 2.26 -3.86 1.93; H43 2.34 -4.84 2.39; Al(s) 1.25 -1.14 -0.07; Ir(s) 1.31 1.53 0.03; Ir(s) -1.22 -0.28 -0.20; Ir(s) 1.28 -3.76 -0.06; Ir(s) 3.67 -2.05 -0.10"}, "notes_on_the_results": {"doubts": ["It has a ring that lies on the slab, and holds its Al by only one carbon, so it's well on the way to splitting."]}, "run_times": ["a search for a fragment's poses with the learned potential PET-MAD (155 atoms): 2,405 s on 16 vCPUs (AMD EPYC).", "relaxations with a learned potential, and not DFT (155 atoms): 39 s on one shared H100.", "rev-vdW-DF2 relaxation of a slab, 5 runs (112 to 155 atoms): 58 to 741 s each on 16 vCPUs (AMD EPYC).", "rev-vdW-DF2 single point on a slab, with a search for lower electronic states, 3 runs (112 to 155 atoms): 55 to 534 s each on 16 vCPUs (AMD EPYC).", "r²SCAN+rVV10 single point on a slab, with a search for lower electronic states, 2 runs (112 to 155 atoms): 191 to 202 s each on 16 vCPUs (AMD EPYC).", "optB88-vdW single point on a slab, with a search for lower electronic states, 2 runs (112 to 155 atoms): 88 to 201 s each on 16 vCPUs (AMD EPYC, Intel Xeon).", "RPBE single point on a slab, with a search for lower electronic states, 2 runs (112 to 155 atoms): 48 to 53 s each on 16 vCPUs (AMD EPYC).", "rev-vdW-DF2 force constants of an adsorbate by finite differences in the DFT code, 8 runs (155 atoms): 982 to 3,299 s each on 16 vCPUs (AMD EPYC, Intel Xeon)."]}